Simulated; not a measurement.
{"formula": "CsYTe3O8", "space_group": "R-3", "property": "the gap and the moments in a hybrid functional", "method": {"name": "a hybrid functional, starting from the crystal as relaxed in r²SCAN", "program": "dft", "settings": {"hybrid": "r2SCAN0"}, "run_in": "r²SCAN0", "as_run": ["The DFT code calculated the crystal as relaxed in r²SCAN, with no atom moved, in r²SCAN0, which has 25% exact exchange at every range, with the rest of exchange and correlation from r²SCAN."], "in_general": "Bands and any moments are made self-consistent in the hybrid from the ground state's magnetic order, with atoms held and without spin–orbit coupling. The less a crystal screens, the more exact exchange it needs. In our tests against 125 nonmagnetic solids' measured gaps, HSE06 was mostly nearer where PBE0 gave under 5 eV, which averaged 0.5 too wide. PBE0 was nearer above. Beyond 6.5 eV both fell short. The DFT code gives the levels and the moments, and our own scripts find the band edges among them."}, "notes": ["The DFT code calculated the crystal as relaxed in r²SCAN, with no atom moved, in r²SCAN0, which has 25% exact exchange at every range, with the rest of exchange and correlation from r²SCAN."], "structure": {"cell": {"a": 7.341, "c": 29.149}, "sites": [["Cs", "6c", 0, 0, 0.1422], ["Y", "3a", 0, 0, 0], ["Y", "3b", 0, 0, 0.5], ["Te", "18f", 0.0011, 0.4972, 0.9402], ["O", "6c", 0, 0, 0.261], ["O", "6c", 0, 0, 0.383], ["O", "18f", 0.0062, 0.2486, 0.9515], ["O", "18f", 0.0413, 0.5244, 0.1227]], "relaxed_in": "r²SCAN", "starting_structure": "a measured one from the Crystallography Open Database"}, "values": {"band_gap_by_r²SCAN0_in_eV": 5.66}, "notes_on_the_results": {"notes": ["Band gap (r²SCAN0): 5.66 eV, indirect, from a point near k = (0, 0.39, 0.55) to a point near k = (0.65, −0.29, 0.49). The least direct gap is 5.72 eV, at a point near k = (0.48, −0.19, 0.17). r²SCAN's own gap is 3.85 eV, and its least direct gap is 3.90 eV. Here k is in the reciprocal axes of the conventional cell."]}, "run_times": {"this_calculation": ["r²SCAN0 single point with band energies (26 atoms, 16 k-points, bands at 5 k-points): 78 s on 16 vCPUs (Intel Xeon)."]}}